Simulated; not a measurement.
{"formula": "KTl2PuCl6", "space_group": "P2_1/c", "property": "Bader charges", "method": {"name": "r²SCAN+U (U = 1 eV on Pu), with Bader's analysis of the density", "program": "our DFT code", "known_error": "In our tests on over 100 crystals, our DFT code's and VASP's mean charges of an element differed by 0.01 e in the median, and by about 0.3 e at most, in perchlorates, where our DFT code's match a calculation with all the electrons."}, "notes": ["A Bader charge is not an oxidation state: in a salt it's usually smaller, and in an alloy it also counts how the atoms share the space.", "Our own script averages the atoms' charges, and gives any maximum of the density on a bond between two like atoms of a non-metal or metalloid to those atoms.", "The values leave out spin–orbit coupling.", "The remaining notes are on the crystal's structure and ground state.", "With spin–orbit coupling a gap in r²SCAN+U is usually too narrow, so it needn't be nearer the real one than the gap without.", "r²SCAN+U can choose the wrong magnetic order, or give one to a crystal that really has none."], "caution": "The crystal's structure or ground state is in some doubt; see the notes after the results.", "structure": {"cell": {"a": 7.412, "b": 8.185, "c": 12.709, "beta": 122.31}, "sites": [["K", "2a", 0, 0, 0], ["Tl", "4e", 0.2074, 0.077, 0.7374], ["Pu", "2d", 0.5, 0, 0.5], ["Cl", "4e", 0.1486, 0.1686, 0.4556], ["Cl", "4e", 0.2575, 0.7193, 0.4243], ["Cl", "4e", 0.3974, 0.0591, 0.2632]], "relaxed_in": "r²SCAN+U (U = 1 eV on Pu)", "starting_structure": "a calculated one from the Alexandria database"}, "values": {"mean_charges_e": {"K": 0.87, "Tl": 0.77, "Pu": 2.06, "Cl": -0.75}, "mean_basin_volumes_Å3": {"K": 21.5, "Tl": 33.4, "Pu": 20.4, "Cl": 35.3}}, "ground_state": {"method": "r²SCAN+U", "program": "our DFT code", "energy_above_hull_meV_per_atom": 22, "magnetic_order": "ferromagnetic", "kind_of_order_is_decided_in_this_method": false}, "notes_on_the_results": {"notes": ["The remaining notes are on the crystal's structure and ground state.", "The ground state's moments on plutonium are the spins alone, without the orbital moments that spin–orbit coupling brings. The real moments on plutonium, and their order, may be quite different, or they may vanish.", "The magnetic order is undecided, since the lowest states are too close to rank with confidence. The spins lie 7.4 Å or more apart and hardly couple, so they would be paramagnetic at all but the lowest temperatures."]}, "run_times": {"this_property": ["Our DFT code, r²SCAN+U single point with Bader charges (20 atoms, 60 k-points, spin-polarised): 70 s on 16 vCPUs (Intel Xeon)."]}}